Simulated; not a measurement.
{"formula": "Sr2N2Br", "space_group": "C2/c", "property": "band gap", "method": {"name": "HSE06, without phonons or spin–orbit coupling", "program": "dft", "known_error": "We have no test on such magnets, and in our tests on 44 magnetic insulators of 3d metals HSE06 missed the measured gap by 0.7 eV on average."}, "notes": ["Whether the gap is direct is judged in the zone of the magnetic cell, which is twice as large as the crystal's primitive cell and folds its bands.", "The remaining notes are on the crystal's structure and ground state.", "r²SCAN can choose the wrong magnetic order, or give one to a crystal that really has none."], "caution": "The crystal's structure or ground state is in some doubt; see the notes after the results.", "structure": {"cell": {"a": 15.155, "b": 4.166, "c": 6.89, "beta": 102.01}, "sites": [["Sr", "8f", 0.1528, 0.2054, 0.16], ["N", "8f", 0.2234, 0.3592, 0.5272], ["Br", "4e", 0, 0.7311, 0.25]], "relaxed_in": "r²SCAN", "starting_structure": "a calculated one from the Alexandria database"}, "values": {"band_gap_eV": 0.98, "gap_type": "indirect", "least_direct_gap_eV": 1.16, "sizes_of_the_largest_moments_within_atomic_spheres_μB": {"N": 0.14}}, "ground_state": {"method": "r²SCAN", "program": "dft", "energy_above_hull_meV_per_atom": 3, "band_gap_eV": 0.18, "magnetic_order": "antiferromagnetic"}, "notes_on_the_results": {"notes": ["The remaining notes are on the crystal's structure and ground state.", "In its magnetic order, a distortion shifts atoms by up to 0.01 Å, which is averaged out in the structure that is given."]}, "run_times": {"this_property": ["HSE06 single point with band energies (20 atoms, 18 k-points, bands at 10 k-points, spin-polarised): 83 s on 16 vCPUs (AMD EPYC 9R45).", "HSE06 single point with band energies, 3 runs (20 atoms, 18 k-points, spin-polarised): from 73 s (bands at 15 k-points) to 3.2 min (bands at 14 k-points) on 16 vCPUs, summing to 6.2 min.", "Together these used 2.0 vCPU-hours."]}}